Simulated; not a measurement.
{"formula": "RbSrPO4", "space_group": "Pnma", "property": "refractive index and optical absorption", "method": {"name": "r²SCAN by independent particles, moved to HSE06's gap, without excitons, local fields, phonons or spin–orbit coupling", "program": "dft", "known_error": "In our tests on 54 crystals with direct gaps over 1.2 eV, it missed the refractive index measured below the gap by 3% on average, while Abbe numbers were about a quarter too high, and absorption near the edge was often only half the measured."}, "notes": ["The onsets share the error of HSE06's gap. In our tests on 19 crystals other than halides to which it gave over 6 eV, HSE06 missed the measured gap, mostly an edge of absorption, by 0.65 eV on average, and was usually too narrow.", "The remaining notes are on the crystal's structure and ground state.", "The gap in r²SCAN is typically 20 to 30% too narrow, by our tests."], "caution": "The crystal's structure or ground state is in some doubt; see the notes after the results.", "values": {"refractive_index_at_long_wavelengths": 1.66, "electronic_permittivity": 2.74, "refractive_index_at_589_nm": 1.67, "refractive_index_at_589_nm_by_polarisation": {"along a": 1.67, "along b": 1.66, "along c": 1.67}, "birefringence_at_long_wavelengths": 0.009, "birefringence_at_589_nm": 0.009, "abbe_number": 75, "onset_of_direct_absorption_at_1_per_μm_eV": 7.74, "onset_above_band_gap_eV": 0.7, "onset_of_direct_absorption_at_10_per_μm_eV": 8.44, "direct_absorption_at_589_nm_per_μm": 0, "efficiency_of_an_ideal_solar_cell_0.5_μm_thick_by_direct_absorption_percent": 0.0}, "structure": {"cell": {"a": 7.519, "b": 5.612, "c": 9.753}, "sites": [["Rb", "4c", 0.1499, 0.25, 0.0862], ["Sr", "4c", -0.0002, 0.25, 0.6947], ["P", "4c", 0.2233, 0.25, 0.4164], ["O", "4c", 0.0187, 0.25, 0.4238], ["O", "4c", 0.2989, 0.25, 0.5647], ["O", "8d", 0.2139, 0.5232, 0.8397]], "relaxed_in": "r²SCAN", "starting_structure": "a calculated one from the Materials Cloud three-dimensional crystals database, as copied in the data set Massive Atomic Diversity"}, "ground_state": {"method": "r²SCAN", "program": "dft", "energy_above_hull_meV_per_atom": 0, "magnetic_order": "none"}, "notes_on_the_results": {"notes": ["Every transition is moved up by 0.99 eV, which makes the least direct gap 7.05 eV, as in HSE06. That is also its band gap.", "The transition across r²SCAN's least direct gap, at Γ, is forbidden or nearly so: its Kane energy 2|p|²/m is under 0.01 eV. The first transition at that point whose mean Kane energy is 1 eV or more lies 1.29 eV higher.", "Direct absorption that is under 1 per μm, but can still matter in a thick piece, begins at the least direct gap of 7.05 eV.", "Some polarisation reaches 1 per μm at 7.47 eV, and at 8.38 eV all of them do, a spread of 0.92 eV. By axis, it is first reached at 8.38 eV along a, 7.47 eV along b and 7.77 eV along c.", "Up to 14 eV, the mean ε₂, smoothed, has peaks of 2.6 at 9.0 eV and 3.3 at 10.5 eV.", "The remaining notes are on the crystal's structure and ground state.", "Learned potentials relaxed some other structures of this formula and put them higher, and DFT didn't calculate them, so one may still be lower."]}, "run_times": {"this_property": ["HSE06 single point with band energies (28 atoms, 18 k-points, bands at 6 k-points): 31 s on 16 vCPUs (AMD EPYC).", "r²SCAN single point with independent-particle optics, 2 runs (28 atoms, 54 k-points): 45 s (1 k-point for the optics, 79 empty bands) and 16 min (113 empty bands) on 4 vCPUs (AMD EPYC).", "Together these used 75 vCPU-minutes."]}}